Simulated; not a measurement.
{"formula": "LaBiO2Cl2", "space_group": "P4mm", "property": "spin–orbit splittings at the band edges", "method": {"name": "r²SCAN with spin–orbit coupling", "program": "dft", "known_error": "In our tests on 11 semiconductors with no atom heavier than tellurium, r²SCAN's split-off energies were typically 5% under the measured ones (in Carrier and Wei, arXiv:cond-mat/0403409), while its gaps are usually too narrow, and its spin splittings have had only one test against measurement (Sakano et al., arXiv:1205.3005)."}, "notes": ["The bands, and so the gap, were made self-consistent with spin–orbit coupling, with no atom moved.", "Coordinates of k are in the reciprocal axes of the conventional cell.", "The remaining notes are on the crystal's structure and ground state.", "With spin–orbit coupling a gap in r²SCAN is usually too narrow, so it needn't be nearer the real one than the gap without."], "structure": {"cell": {"a": 4.016, "c": 7.152}, "sites": [["La", "1a", 0, 0, 0], ["Bi", "1b", 0.5, 0.5, 0.3457], ["O", "2c", 0.5, 0, 0.1871], ["Cl", "1a", 0, 0, 0.5603], ["Cl", "1b", 0.5, 0.5, 0.8362]], "relaxed_in": "r²SCAN", "starting_structure": "a calculated one from the Open Quantum Materials Database"}, "values": {"r²SCAN_gap_without_the_coupling_eV": 2.98, "r²SCAN_gap_with_the_coupling_eV": 2.58, "valence_top_at": "near k = (0.49, 0.01, 0.5)", "conduction_bottom_at": "near k = (0.03, 0.03, 0.5)", "valence_spin_splitting_meV": 11, "valence_spin_splitting_coefficient_α_eV_Å": 0.21, "conduction_spin_splitting_meV": 140, "conduction_spin_splitting_coefficient_α_eV_Å": 1.2}, "ground_state": {"method": "r²SCAN", "program": "dft", "energy_above_hull_meV_per_atom": 30, "magnetic_order": "none"}, "notes_on_the_results": {"notes": ["Without the coupling, neither edge is a threefold level that lies clear of the other bands, so no split-off energy is given.", "Spins at the valence edge: the band's two branches lie 11 meV apart. The edge lies 0.031 Å⁻¹ from R, where time reversal makes them meet, and 2.5 meV higher than the band there. Near R they part by 2αk, with a linear coefficient α of 0.21 eV Å along [1 0 0], 0.16 along [0 1 0], and next to nothing at right angles to both. The spins circle round the point at right angles to k, in Rashba's pattern. Their component along any one axis makes up at most 62% of their squared length, with each direction of k weighted by its splitting squared. The points that are equivalent to it, or nearly, have other axes, and over them all the share is 50%. Rashba's pattern makes up 98% of the spins' squared length, with the same weights.", "Spins at the conduction edge: the band's two branches lie 144 meV apart. The edge lies 0.062 Å⁻¹ from Z, where time reversal makes them meet, and 32 meV lower than the band there. Near Z they part by 2αk, with a linear coefficient α of 1.17 eV Å across [0 0 1] and next to nothing along it. The spins circle round the point at right angles to k, in Rashba's pattern. Their component along any one axis makes up at most 50% of their squared length, with each direction of k weighted by its splitting squared. Rashba's pattern makes up 100% of the spins' squared length, with the same weights.", "The remaining notes are on the crystal's structure and ground state.", "The crystal lies 30 meV per atom above another structure of this formula, one from our own calculations in space group Imma.", "Without spin–orbit coupling, a wide gap in r²SCAN of an oxide of Bi is typically within about 10% of the measured edge of absorption."]}, "run_times": {"this_property": ["r²SCAN+SOC single point with band energies (6 atoms, 72 k-points, with a search for the band edges over many further k-points): 17 s on 16 vCPUs (Intel Xeon)."]}}